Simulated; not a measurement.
{"formula": "Sr2Ta5O9", "space_group": "P4/mmm", "property": "relaxed structure and formation energy", "method": {"name": "r²SCAN", "program": "dft", "known_error": "On oxides and halides in our tests, it missed measured formation enthalpies by 0.07 eV per atom and volumes by 1% on average. Its competing phases and elements may have used one too. Put on one zero, their energies agreed within 0.13 meV per atom in nine of ten, but about one magnetic run in fifty ended in another state."}, "notes": ["A learned potential took the relaxation's first steps, and DFT finished it. No distortion of lower symmetry was looked for, except any that an order of spins or orbitals brings, so the crystal may be unstable against one.", "The values with spin–orbit coupling rest on a further run, with no atom moved. All the others leave it out.", "The hull is built from a list of measured and predicted phases of these elements, in the same method. Most of those were relaxed by a learned potential and then loosely by DFT, which in a few left the potential's cell as it was.", "In our tests the cohesive energies of 22 transition metals missed by 0.4 eV per atom on average, and a compound carries its elements' errors in proportion.", "The states at the Fermi level are averaged over about 0.1 eV.", "A label such as Ta1 counts that element's sites, in the structure's order.", "The formation energy is relative to fcc Sr (ferromagnetic in r²SCAN, unlike the real metal; the moments lower it by about 8 meV per atom), bcc Ta and O₂ molecules.", "Our list of phases has no other structure of this formula, so none was compared."], "values": {"formation_energy_eV_per_atom": -2.81, "energy_above_hull_meV_per_atom": 48, "cohesive_energy_eV_per_atom": 7.12, "band_gap_eV": 0.0, "states_at_fermi_level_per_eV_per_atom": 0.13, "unenhanced_sommerfeld_coefficient_mJ_per_K2_per_mol_of_atoms": 0.3, "density_g_per_cm3": 9.86, "volume_Å3_per_atom": 12.88, "magnetic_order": "none", "formation_energy_with_spin_orbit_eV_per_atom": -2.807, "band_gap_with_spin_orbit_eV": 0.0, "states_at_fermi_level_with_spin_orbit_per_eV_per_atom": 0.13, "dimensions_of_bonding": 3, "is_polar": false, "nearest_neighbours_Å": {"Ta–O": 1.94, "Sr–O": 2.74}, "neighbours": {"Sr": "12 O (4 at 2.74, 4 at 2.92 and 4 at 2.93 Å) [SrO₁₂ cuboctahedron]", "Ta1": "6 O (2 at 1.94 and 4 at 2.07 Å) [TaO₆ octahedron]", "Ta2": "4 O (2 at 2.07 and 2 at 2.15 Å) and 8 Ta (4 at 2.85 and 4 at 2.93 Å)", "Ta3": "5 O (4 at 2.08 and 1 at 2.10 Å) and 4 Ta at 2.85 Å [TaO₅ square pyramid]", "O1": "4 Ta at 2.07 Å", "O2 and O3": "2 Ta at 1.94 to 2.10 Å (180° apart) and 4 Sr at 2.92 to 2.93 Å", "O4": "3 Ta (2 at 2.08 and 1 at 2.15 Å) and 2 Sr at 2.74 Å"}, "shortest_distances_of_other_pairs_Å": {"Sr–Ta": 3.54}, "lowest_mixture_of_other_formulas": [{"formula": "SrTa2O6", "space_group": "Pnma", "share_of_atoms": 0.45, "formation_energy_eV_per_atom": -3.296, "structure_is_from": "the Materials Project"}, {"formula": "Sr2Ta2O7", "space_group": "Cmcm", "share_of_atoms": 0.412, "formation_energy_eV_per_atom": -3.331, "structure_is_from": "the Materials Project"}, {"formula": "Ta", "space_group": "P-42_1m", "share_of_atoms": 0.138, "formation_energy_eV_per_atom": -0.01, "lies_below_the_elements_reference": true, "structure_is_from": "the Materials Project"}], "energy_above_that_mixture_meV_per_atom": 48}, "structure": {"cell": {"a": 4.143, "c": 12.004}, "sites": [["Sr", "2g", 0, 0, 0.1714], ["Ta", "1c", 0.5, 0.5, 0], ["Ta", "2e", 0, 0.5, 0.5], ["Ta", "2h", 0.5, 0.5, 0.3366], ["O", "1b", 0, 0, 0.5], ["O", "2f", 0, 0.5, 0], ["O", "2h", 0.5, 0.5, 0.1617], ["O", "4i", 0, 0.5, 0.321]], "relaxed_in": "r²SCAN", "before_relaxation": {"source": "a calculated one from the Open Quantum Materials Database", "space_group": "P4/mmm", "cell": {"a": 4.152, "c": 12.026}, "sites": [["Sr", "2g", 0, 0, 0.1692], ["Ta", "1c", 0.5, 0.5, 0], ["Ta", "2e", 0, 0.5, 0.5], ["Ta", "2h", 0.5, 0.5, 0.336], ["O", "1b", 0, 0, 0.5], ["O", "2f", 0, 0.5, 0], ["O", "2h", 0.5, 0.5, 0.1623], ["O", "4i", 0, 0.5, 0.3205]]}}, "notes_on_the_results": {"notes": ["No lower state came from starting with parallel or opposed spins."]}, "run_times": {"relaxation_and_ground_state": ["The learned potential PET-MAD, first guess at the structure, which DFT may not use (16 atoms): 10 s on 4 vCPUs (Intel Xeon).", "r²SCAN single point, 10 runs (16 atoms): from 6 s (100 k-points, light settings) to 36 s (100 k-points, spin-polarised, light settings) on 4 vCPUs, summing to 2.5 min.", "r²SCAN single point (32 atoms, 75 k-points, spin-polarised, light settings): 3 s on one H100 GPU.", "r²SCAN relaxation (16 atoms, 243 k-points, 5 steps): 36 s on 4 vCPUs (Intel Xeon Platinum 8259CL).", "r²SCAN single point with band energies (16 atoms, 256 k-points, bands at 121 k-points): 31 s on 4 vCPUs (Intel Xeon 6975P-C).", "r²SCAN single point with density of states (16 atoms, 147 k-points, 1,176-point k-mesh for the density of states): 30 s on 4 vCPUs (Intel Xeon Platinum 8488C).", "r²SCAN+SOC single point with density of states (16 atoms, 147 k-points, 1,176-point k-mesh for the density of states): 4 s on one H100 GPU.", "Together these used 17 vCPU-minutes and 7 s of an H100."]}}